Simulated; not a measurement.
{"formula": "Li4MnWO6", "space_group": "C2", "property": "refractive index and optical absorption", "method": {"name": "r²SCAN+U by independent particles, moved to HSE06's gap, without excitons, local fields, phonons or spin–orbit coupling", "program": "dft", "known_error": "We have no test on magnets, and in our tests on 54 other crystals with direct gaps over 1.2 eV, it missed the refractive index measured below the gap by 3% on average."}, "notes": ["In a magnet one shift for all transitions is crude, and those within an ion's own shell, which colour many such crystals, are missing. If p, d or f levels of W form a band edge, spin–orbit coupling mixes them, which can brighten a weak or forbidden transition, though not one that parity forbids, and can shrink the spread between polarisations.", "The onsets share the error of HSE06's gap. In our tests on 44 magnetic insulators of 3d metals, HSE06 missed the measured gap, mostly an edge of absorption, by 0.7 eV on average, and was usually too wide.", "Coordinates of k are in the reciprocal axes of the conventional cell.", "The remaining notes are on the crystal's structure and ground state.", "In our tests on oxides of divalent Mn or Ni, the gap in r²SCAN with a U was mostly too narrow, by up to 1.8 eV.", "r²SCAN+U can choose the wrong magnetic order, or give one to a crystal that really has none."], "caution": "Some of these results are doubtful; see the notes after them.", "structure": {"cell": {"a": 5.234, "b": 9.005, "c": 5.121, "beta": 110.54}, "sites": [["Li", "2a", 0, 0, 0], ["Li", "2a", 0, 0.3164, 0], ["Li", "2a", 0, 0.656, 0], ["Li", "2b", 0, 0.1585, 0.5], ["Mn", "2b", 0, 0.8263, 0.5], ["W", "2b", 0, 0.4919, 0.5], ["O", "4c", 0.2257, 0.4951, 0.2739], ["O", "4c", 0.2276, 0.3417, 0.7367], ["O", "4c", 0.2305, 0.6447, 0.7375]], "relaxed_in": "r²SCAN+U (U = 1.7 eV on Mn and 3 eV on W)", "starting_structure": "a calculated one from the Open Quantum Materials Database"}, "values": {"refractive_index_at_long_wavelengths": 2.04, "electronic_permittivity": 4.15, "refractive_index_at_589_nm": 2.13, "refractive_index_at_589_nm_by_polarisation": {"nearly perpendicular to the ab plane": 2.04, "along b": 2.15, "at 4° from a": 2.19}, "birefringence_at_long_wavelengths": 0.101, "birefringence_at_589_nm": 0.158, "abbe_number": 11, "onset_of_direct_absorption_at_1_per_μm_eV": 2.84, "onset_above_band_gap_eV": 0.17, "onset_of_direct_absorption_at_10_per_μm_eV": 3.05, "direct_absorption_at_589_nm_per_μm": 0, "efficiency_of_an_ideal_solar_cell_0.5_μm_thick_by_direct_absorption_percent": 5.7}, "ground_state": {"method": "r²SCAN+U", "program": "dft", "energy_above_hull_meV_per_atom": 37, "magnetic_order": "ferromagnetic", "kind_of_order_is_decided_in_this_method": false}, "notes_on_the_results": {"notes": ["Every transition is moved up by 0.86 eV, which makes the least direct gap 2.83 eV, as in HSE06. The band gap in HSE06 is 2.66 eV, and without a phonon or the flip of a spin nothing is absorbed between the two.", "The transition across r²SCAN+U's least direct gap, at the zone-boundary point k = (0, 1, 0), is weak: its Kane energy 2|p|²/m is 0.12 eV, as a mean over polarisations. The first transition at that point whose mean Kane energy is 1 eV or more lies 3.04 eV higher.", "Some polarisation reaches 1 per μm at 2.83 eV, and at 3.04 eV all of them do, a spread of 0.21 eV. The first polarisation lies at 3° from a and the last perpendicular to the ab plane, 87° apart.", "Up to 10 eV, the mean ε₂, smoothed by 0.1 eV, has peaks of 2.3 at 3.2 eV, 4.9 at 6.3 eV and 2.7 at 7.9 eV.", "Sunlight (AM1.5G) offers 4.4 mA/cm² above the band gap of 2.66 eV, of which a film 500 nm thick on a mirror, with no reflection at its front, absorbs 2.6 by direct transitions. With only the radiative loss of a perfect absorber with that gap, a film's efficiency would be 5.7%.", "Spin–orbit coupling, which is left out, narrows the band gap by an estimated 0.10 eV, and may move the onsets by as much. The Abbe number would be lower, with the edge so near to blue light.", "The remaining notes are on the crystal's structure and ground state.", "The magnetic order is undecided, since the lowest states are too close to rank with confidence."]}, "run_times": {"this_property": ["HSE06 single point with band energies (12 atoms, 4×4×4 k-mesh, bands at 1 k-point, spin-polarised): 28 s on 16 vCPUs (Intel Xeon).", "r²SCAN+U single point with independent-particle optics (12 atoms, 392 k-points, 80 bands, k·p interpolation between the k-points, spin-polarised): 50 s on 16 vCPUs (Intel Xeon).", "r²SCAN+U single point with independent-particle optics (12 atoms, 392 k-points, 1 k-point for the optics, 27 empty bands, spin-polarised): 87 s on 16 vCPUs (Intel Xeon).", "Together these used 44 vCPU-minutes."]}}